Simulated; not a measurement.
{"formula": "Ba8PdAu2N", "space_group": "Cmmm", "property": "relaxed structure and formation energy", "method": {"name": "r²SCAN", "program": "dft", "known_error": "On alloys and other crystals with few anions or none in our tests, it missed measured formation enthalpies by 0.05 eV per atom and volumes by 1.5% on average. Its competing phases and elements may have used any of our builds. Put on one zero, their energies agreed within 0.13 meV per atom in nine of ten, but about one magnetic run in fifty ended in another state."}, "notes": ["A learned potential took the relaxation's first steps, and DFT finished it. No distortion of lower symmetry was looked for, except any that an order of spins or orbitals brings, so the crystal may be unstable against one.", "The values with spin–orbit coupling rest on a further run, with no atom moved. All the others leave it out.", "The hull is built from a list of measured and predicted phases of these elements, in the same method. Most of those were relaxed by a learned potential and then loosely by DFT, which in a few left the potential's cell as it was.", "In our tests the cohesive energies of 22 transition metals missed by 0.4 eV per atom on average, and a compound carries its elements' errors in proportion.", "The states at the Fermi level are averaged over about 0.1 eV.", "A label such as Ba1 counts that element's sites, in the structure's order.", "The formation energy is relative to bcc Ba, fcc Pd (ferromagnetic in r²SCAN, unlike the real metal; the moments lower that metal by about 10 meV per Pd atom), fcc Au and N₂ molecules.", "Our list of phases has no other structure of this formula, so none was compared."], "structure": {"cell": {"a": 10.587, "b": 10.724, "c": 9.091}, "sites": [["Ba", "4i", 0, 0.299, 0], ["Ba", "4j", 0, 0.2601, 0.5], ["Ba", "8o", 0.1854, 0, 0.2742], ["Pd", "2a", 0, 0, 0], ["Au", "4l", 0, 0.5, 0.2697], ["N", "2d", 0, 0, 0.5]], "relaxed_in": "r²SCAN", "before_relaxation": {"source": "a calculated one from the Alexandria database", "space_group": "P2/m", "cell": {"a": 7.503, "b": 9.197, "c": 7.665, "beta": 90.68}, "sites": [["Ba", "2m", 0.2772, 0, 0.6808], ["Ba", "2n", 0.2434, 0.5, 0.7214], ["Ba", "4o", 0.2027, 0.2737, 0.1693], ["Pd", "1a", 0, 0, 0], ["Au", "2l", 0.5, 0.2692, 0.5], ["N", "1b", 0, 0.5, 0]]}}, "values": {"formation_energy_eV_per_atom": -0.5, "energy_above_hull_meV_per_atom": 45, "cohesive_energy_eV_per_atom": 3.17, "band_gap_eV": 0.0, "states_at_fermi_level_per_eV_per_atom": 0.72, "unenhanced_sommerfeld_coefficient_mJ_per_K2_per_mol_of_atoms": 1.69, "density_g_per_cm3": 5.19, "volume_Å3_per_atom": 43.01, "magnetic_order": "none", "formation_energy_with_spin_orbit_eV_per_atom": -0.496, "band_gap_with_spin_orbit_eV": 0.0, "states_at_fermi_level_with_spin_orbit_per_eV_per_atom": 0.74, "dimensions_of_bonding": 3, "is_polar": false, "nearest_neighbours_Å": {"Ba–N": 2.79, "Ba–Pd": 3.17, "Ba–Au": 3.26}, "neighbours": {"Ba1": "1 Pd at 3.21 Å and 2 Au at 3.26 Å", "Ba2": "1 N at 2.79 Å and 2 Au at 3.32 Å", "Ba3": "1 N at 2.84 Å, 1 Pd at 3.17 Å and 1 Au at 3.33 Å", "Pd": "6 Ba (4 at 3.17 and 2 at 3.21 Å) [octahedron, angles 76 to 104°]", "Au": "6 Ba (2 at 3.26, 2 at 3.32 and 2 at 3.33 Å) [octahedron, angles 83 to 102°]", "N": "6 Ba (2 at 2.79 and 4 at 2.84 Å) [NBa₆ octahedron]"}, "shortest_distances_of_other_pairs_Å": {"Ba–Ba": 3.93}, "lowest_mixture_of_other_formulas": [{"formula": "Ba6PdAu2", "space_group": "Pnnm", "share_of_atoms": 0.75, "formation_energy_eV_per_atom": -0.531, "structure_is_from": "Alexandria"}, {"formula": "Ba2N", "space_group": "R-3m", "share_of_atoms": 0.25, "formation_energy_eV_per_atom": -0.59, "structure_is_from": "the Materials Project"}], "energy_above_that_mixture_meV_per_atom": 45}, "notes_on_the_results": {"notes": ["The crystal's relaxation began in space group P2/m with 12 atoms in the primitive cell, and ended within 0.03 Å of the higher symmetry of space group Cmmm.", "No moments survive from a start with parallel spins."]}, "run_times": {"relaxation_and_ground_state": ["The learned potential PET-MAD, first guess at the structure, which DFT may not use (12 atoms): 11 s on 4 vCPUs (AMD EPYC).", "r²SCAN single point, 2 runs (12 atoms): 20 s (72 k-points, light settings) and 82 s (3×3×3 k-mesh, spin-polarised) on 4 vCPUs (AMD EPYC).", "r²SCAN single point (12 atoms, 72 k-points, spin-polarised, light settings): 15 s on 16 vCPUs (AMD EPYC).", "r²SCAN relaxation, 3 runs (12 atoms): from 24 s (200 k-points, 3 steps) to 36 s (90 k-points, 8 steps) on 16 vCPUs (AMD EPYC), summing to 92 s.", "r²SCAN single point with band energies (12 atoms, 96 k-points, bands at 161 k-points): 38 s on 16 vCPUs (AMD EPYC).", "r²SCAN single point with density of states (12 atoms, 40 k-points, 320-point k-mesh for the density of states): 17 s on 16 vCPUs (AMD EPYC).", "r²SCAN+SOC single point with density of states (12 atoms, 40 k-points, 320-point k-mesh for the density of states): 82 s on 16 vCPUs (AMD EPYC).", "Together these used 73 vCPU-minutes."]}}